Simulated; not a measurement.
{"formula": "EuAuIn4", "space_group": "Cmcm", "property": "surface energy and work function", "of": {"face": "(0 0 1)", "terminations": ["In, with In at 0.37 Å and EuAuIn at 1.89 Å beneath it as cut", "In, with EuAuIn at 1.53 Å beneath it as cut"]}, "method": {"name": "r²SCAN on a slab", "program": "dft", "known_error": "In our r²SCAN tests on four faces of Fe and Ni, work functions were 0.25 to 1.0 eV too low, and Fe's mean surface energy matched measurement; other magnets' are untested."}, "notes": ["The slab was started in the crystal's magnetic order, and no other was tried at the face.", "The surface stress is rough: in our test on one face of a metal, it went from 0.8 to 1.9 N/m with the mesh and the thickness.", "The moments are sizes, for each element's outermost atoms, however deep those lie. Each is within a sphere whose radius is about 0.4 of its atom's shortest bond, so a change in that bond at the face changes the value by that alone.", "The cut breaks 20.3 Eu–In (3.36 to 3.93 Å), 12.7 In–In (3.09 to 3.43 Å) and 5.1 Au–In (2.79 Å) bonds per nm², for the two new faces together.", "The slab's two sides differ, so its energy and stress are their means, and any pair of numbers is in the order of the terminations.", "The slab is bare and stoichiometric. A learned potential (PET-OMat) chose its cut and starting positions, from which r²SCAN relaxed it, with its middle held. A reconstruction may have been missed, and no other thickness was tried.", "The values leave out spin–orbit coupling.", "The remaining notes are on the crystal's structure and ground state.", "r²SCAN puts Eu's filled 4f levels too high, which narrows the gap of a compound of divalent Eu or closes it, and its volume can be 5% too small.", "r²SCAN can choose the wrong magnetic order in a metal."], "values": {"mean_surface_energy_J_per_m2": 0.77, "work_function_eV": [4.16, 3.9], "mean_tensile_surface_stress_averaged_over_directions_N_per_m": 0.8, "outer_atoms_move_out_from_slab_middle_A": [{"In": -0.33}, {"In": 0.19}], "moment_within_spheres_of_topmost_atoms_μB": [{"Eu": 6.9}, {"Eu": 6.92}], "their_moment_within_spheres_in_the_crystal_μB": [{"Eu": 6.87}, {"Eu": 6.87}]}, "structure": {"cell": {"a": 4.609, "b": 17.122, "c": 7.577}, "sites": [["Eu", "4c", 0, 0.3758, 0.25], ["Au", "4c", 0, 0.7252, 0.25], ["In", "4a", 0, 0, 0], ["In", "4c", 0, 0.5632, 0.25], ["In", "8f", 0, 0.1792, 0.0485]], "relaxed_in": "r²SCAN", "starting_structure": "a measured one from the Crystallography Open Database", "slab": {"atoms": 48, "thickness_A": 15.2, "surface_cell": {"a": 8.87, "b": 9.22, "gamma": 105.1}}}, "ground_state": {"method": "r²SCAN", "program": "dft", "energy_above_hull_meV_per_atom": 0, "magnetic_order": "antiferromagnetic"}, "notes_on_the_results": {"notes": ["Another cut of this face gives 0.74 J/m².", "Another cut of this face gives 0.76 J/m²."]}, "run_times": {"this_property": ["The learned potential PET-OMat, first guess at the structure, which DFT may not use (24 atoms): 9 s on 4 vCPUs (AMD EPYC).", "The learned potential PET-OMat, screening and relaxations of candidate slabs, 3 runs (at most 96 atoms): from 78 s (1 face) to 4.7 min (12 faces) on 16 vCPUs, summing to 7.7 min.", "r²SCAN relaxation in a fixed cell, 7 runs (spin-polarised, cell with vacuum): from 7.2 min (48 atoms, 20 k-points, 7 steps) to 15 min (48 atoms, 20 k-points, 6 steps) on 16 vCPUs (Intel Xeon), summing to 75 min.", "r²SCAN single point, 10 runs (spin-polarised): from 2.9 min (48 atoms, 42 k-points, cell with vacuum) to 27 min (24 atoms, 460 k-points) on 16 vCPUs, summing to 98 min.", "Together these used 48 vCPU-hours.", "These runs were for 7 cuts of its faces together."]}}